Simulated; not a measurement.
{"formula": "CaNiGa5", "space_group": "P4/mmm", "property": "optical response and colour of a metal", "method": {"name": "r²SCAN", "program": "dft", "known_error": "In our tests on 21 metals, its reflectance near 633 nm missed the measured one by 4 percentage points in the median, but by 19 to 28 in copper, TiN and AuAl₂, and in an earlier test by 38 in VN."}, "notes": ["The spectrum is that of independent particles, without local fields or spin–orbit coupling. The free electrons' damping isn't calculated, but taken as 0.1 eV. The transitions between bands are smeared by 0.1 eV, and their lifetimes, which would smooth peaks and dips, are left out.", "A reflectance is a flat surface's at normal incidence, and the colour is that of its mirror reflection in daylight. They and ε are means over polarisations. The film is free-standing and has that mean ε, and the sunlight is AM1.5G. The sphere is far smaller than the wavelength, and a value for a range is a mean over photon energy.", "The lowest plasmon is taken as the first energy at which ε₁ rises through zero with an ε₂ under 2, or under 5 if that zero is sharp. The strongest peak of energy loss can lie far higher. Over 8 eV ε₁ often grazes zero, so the plasmon can be many eV wide, and another zero could have counted. Its energy hasn't been tested against measurement."], "values": {"unscreened_plasma_energy_of_free_electrons_eV": 5.81, "least_unscreened_plasma_energy_over_polarisations_eV": 4.91, "polarisation_of_plasmon_and_onset": "across c", "lowest_plasmon_eV": 14.19, "interband_onset_eV": null, "reflectance_percent": {"450 nm": 65, "550 nm": 68, "633 nm": 66, "650 nm": 67}, "permittivity_at_633_nm": {"ε1": -9.9, "ε2": 29}, "interband_ε2": {"0.5 eV": 54, "0.75 eV": 41, "1 eV": 43, "1.25 eV": 44, "1.5 eV": 41, "2 eV": 29, "3 eV": 16, "5 eV": 5.2}, "plasmonic_quality_−ε1/ε2_at_633_nm": 0.34, "colour_CIELAB": {"L*": 86, "a*": -2, "b*": 1, "C*": 2}, "sunlight_absorbed_by_an_opaque_piece_percent": 31, "daylight_through_a_10_nm_film_percent": 14, "width_of_hyperbolic_range_eV": 0.0, "absorption_of_a_small_sphere_in_water_um2_per_um3": {"400 to 700 nm": 11, "700 to 1350 nm": 3.5}, "mean_interband_ε2_from_800_to_2500_nm": 44}, "structure": {"cell": {"a": 4.233, "c": 6.739}, "sites": [["Ca", "1a", 0, 0, 0], ["Ni", "1b", 0, 0, 0.5], ["Ga", "1c", 0.5, 0.5, 0], ["Ga", "4i", 0, 0.5, 0.3073]], "relaxed_in": "r²SCAN", "starting_structure": "a calculated one from the Alexandria database"}, "ground_state": {"method": "r²SCAN", "program": "dft", "energy_above_hull_meV_per_atom": 92, "magnetic_order": "none"}, "notes_on_the_results": {"notes": ["The free electrons' plasma energy is 5.81 eV (6.2 across c and 4.9 along c). The plasmon is given for light polarised across c, where the crystal conducts best. With the transitions between bands, the lowest plasmon lies at 14.19 eV, where that polarisation's ε₁ rises through zero and ε₂, with the free electrons' part, is 0.32.", "For light polarised across c, the ε₂ of the transitions between bands is already over 1 at 0.3 eV, the lowest energy that is looked at, so no onset is given. A clear window, in which it stays under 1 just above the plasmon, is looked for only where the plasmon lies under 5 eV.", "At 633 nm, depending on the polarisation, it reflects 64% across c and 70% along c, a contrast of 6 points.", "The absorption of a small sphere of it in water has no strong, clear peak between 0.5 and 5 eV, but rises to 98 μm² per μm³ by 5 eV. The sphere's plasmon needs ε₁ near −3.5 and a small ε₂.", "From 0.81 eV to 1.44 eV, ε₁ is negative for one polarisation and positive for another. But to count as hyperbolic it has to be larger in size than ε₂ in both, and no such range is 0.05 eV wide. Within that stretch it comes nearest at 1.12 eV, where ε is −16 + 43i across c and 17 + 53i along c."]}, "run_times": {"this_property": ["r²SCAN single point with independent-particle optics (7 atoms, 500 k-points, 96 bands, k·p interpolation between the k-points): 61 s on 4 vCPUs (AMD EPYC)."]}}